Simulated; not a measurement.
{"formula": "Co4Ga", "space_group": "I4/m", "property": "plasma frequency and Fermi velocity", "method": {"name": "r²SCAN", "program": "The DFT code and BoltzTraP2 26.3.1", "known_error": "In our tests on 28 metals, its plasma frequencies missed the measured ones by 13% in the median and were mostly too high, most of all in the magnets Fe and FeSn, at 1.7 and 2.6 times the measured."}, "notes": ["BoltzTraP2 interpolated the bands from 537 irreducible k-points. The sums over the Fermi surface are at 300 K, without spin–orbit coupling. The plasma frequency is Drude's, unscreened. All electrons are taken to have one mean free path λ, which isn't calculated. Correlations that make electrons heavier are left out.", "These are the figures of the magnetic order that is given, and can change much with that order.", "The remaining notes are on the crystal's structure and ground state.", "r²SCAN puts the magnetic metals Cr, Fe and Co too low in energy beside many of their compounds, so one that has been made can seem unstable, most of all where that element is among its competing phases.", "r²SCAN can give a metal moments that are too large, or that the real one lacks, and can choose the wrong order."], "structure": {"cell": {"a": 5.612, "c": 3.616}, "sites": [["Co", "8h", 0.1959, 0.4032, 0], ["Ga", "2a", 0, 0, 0]], "relaxed_in": "r²SCAN", "starting_structure": "a guess, made by putting other elements into a known structure and scaling its cell"}, "values": {"plasma_frequency_eV": 6.51, "rms_fermi_velocity_1e5_m_per_s": 5.23, "resistivity_times_mean_free_path_1e-16_ohm_m2": 8.57, "lowest_plasma_frequency_eV": 6.41, "highest_plasma_frequency_eV": 6.7, "resistivity_times_mean_free_path_along_best_axis_1e-16_ohm_m2": 7.22, "resistivity_times_mean_free_path_along_worst_axis_1e-16_ohm_m2": 9.45, "spin_polarisation_of_current_percent": 77}, "ground_state": {"method": "r²SCAN", "program": "dft", "energy_above_hull_meV_per_atom": 44, "magnetic_order": "ferromagnetic"}, "notes_on_the_results": {"notes": ["The plasma frequency is 6.41 eV in the ab plane and 6.70 along c, with a root mean square of 6.51.", "The resistivity times λ is 9.45 × 10⁻¹⁶ Ω m² in the ab plane and 7.22 along c, with a harmonic mean of 8.57.", "The mean plasma frequency is 6.12 eV for the majority spin and 2.21 eV for the minority spin, which add in squares. In these sums the two spins have 0.15 and 0.52 states per eV and atom, with root-mean-square velocities of 10.4 and 2.01 × 10⁵ m/s. With one relaxation time, the current's spin polarisation is 77%, in favour of the majority spin."]}, "run_times": {"this_property": ["r²SCAN single point with band energies, 3 runs (5 atoms, 2,048 k-points, spin-polarised): from 17 s (bands at 181 k-points) to 18 s (bands at 537 k-points) on 16 vCPUs (AMD EPYC), summing to 52 s.", "BoltzTraP2, band interpolation and Boltzmann transport, 2 runs (5 atoms, 11 bands): 27 s (181 irreducible k-points) and 27 s (537 irreducible k-points) on 4 vCPUs (Intel Xeon).", "Together these used 17 vCPU-minutes."]}}